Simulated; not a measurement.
{"formula": "MnPt6Al5", "space_group": "C2/m", "property": "magnetic moments under pressure", "method": {"name": "r²SCAN, from cells of slightly less and more volume with the shape and atoms relaxed, at 0 K", "program": "dft", "known_error": "In our tests of r²SCAN on three strongly magnetic metals, the net moment's fall with pressure was within 12% of the measured one in two of them, but three times too small in YFe₂, and in 29 crystals whose d ln m/d ln V was 1 or more, another meta-GGA found no magnetic order in half, and typically differed by a factor of two in the rest."}, "notes": ["The values leave out spin–orbit coupling.", "The remaining notes are on the crystal's structure and ground state.", "r²SCAN can give a metal moments that are too large, or that the real one lacks, and can choose the wrong order."], "values": {"log_moment_slope_with_log_volume": 0.34, "hydrostatic_bulk_modulus_GPa": 194}, "structure": {"cell": {"a": 12.816, "b": 6.72, "c": 4.172, "beta": 104.61}, "sites": [["Mn", "2a", 0, 0, 0], ["Pt", "4h", 0, 0.2706, 0.5], ["Pt", "8j", 0.1691, 0.2664, 0.1727], ["Al", "2b", 0, 0.5, 0], ["Al", "4i", 0.1575, 0, 0.656], ["Al", "4i", 0.3263, 0, 0.3226]], "relaxed_in": "r²SCAN", "starting_structure": "a calculated one from the Alexandria database"}, "ground_state": {"method": "r²SCAN", "program": "dft", "energy_above_hull_meV_per_atom": 82, "magnetic_order": "antiferromagnetic"}, "notes_on_the_results": {"notes": ["With 2% less and more volume (steps of 0.02 in ln V), and the shape and atoms relaxed, in the same magnetic order, the pressure changes by +4.08 and −3.69 GPa, which is a bulk modulus of 194 GPa. Each 1% of volume changes a by 0.32%, b by 0.21% and c by 0.41%, and the angles too.", "The integral of the spin density's size, which is 0.41 μB per atom, changes by −0.69% when squeezed and by +0.65% when stretched, so d ln m/d ln V is 0.34."]}, "run_times": {"this_property": ["r²SCAN relaxation in a fixed cell, 9 runs (24 atoms, 288 k-points, spin-polarised): from 54 s (2 steps) to 6.7 min (4 steps) on 16 vCPUs (Intel Xeon), summing to 25 min."]}}